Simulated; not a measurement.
{"formula": "Cs4UNp3Se8", "space_group": "R-3m", "property": "Mössbauer parameters", "of": {"nucleus": "237Np"}, "method": {"name": "r²SCAN+rVV10", "program": "dft", "known_error": "In our tests its isomer shifts missed 6 measured ones by 6 mm/s on average, of a range of 92."}, "notes": ["The parameters are for atoms at rest. They are calculated with harder PAW data than usual. Velocities are for the γ ray of 59.54 keV. The coupling is eQVzz, for the ground level's tabulated quadrupole moment Q of +3886 mb (Stone, IAEA, INDC(NDS)-0833, 2021).", "The isomer shift is against NpAl₂, from the density at the nucleus by a straight line that is fitted to the measured shifts of 6 sites. So few sites, of which only one is in a metal, make the known error itself unsure. The one of Np(VI) was missed by 16 mm/s when it was left out of the fit. We haven't compared this nucleus's calculated couplings with measured ones.", "Spin–orbit coupling is left out, which can move the gradients at and beside U and Np. In our tests it moved some heavy elements' by next to nothing, and Bi's in Bi₂Se₃ by over half.", "The gradients are those of the magnetic state, whose order, uneven filling of the orbitals or slight distortion can give a site a gradient or an asymmetry that the structure's symmetry forbids.", "The remaining notes are on the crystal's structure and ground state.", "A partly filled 5f shell has several states in r²SCAN, and a calculation can end in one that is up to 0.1 eV per atom above the lowest, with another gap and another ranking of the magnetic orders.", "The ground state's moments on uranium and neptunium are the spins alone, without the orbital moments that spin–orbit coupling brings. The real moments on uranium and neptunium, and their order, may be quite different, or they may vanish.", "r²SCAN puts the filled 5f levels of uranium and neptunium too high and the empty ones too low, which can close a gap, and then makes its magnetic order unreliable.", "r²SCAN+rVV10 can give a metal moments that are too large, or that the real one lacks, and can choose the wrong order."], "caution": "The crystal's structure or ground state is in some doubt; see the notes after the results.", "values": {"sites": {"Np": {"isomer_shift_mm_per_s": 25, "quadrupole_coupling_mm_per_s": null}}}, "structure": {"cell": {"a": 8.663, "c": 25.023}, "sites": [["Cs", "3a", 0, 0, 0], ["Cs", "9e", 0.5, 0, 0], ["U", "3b", 0, 0, 0.5], ["Np", "9d", 0.5, 0, 0.5], ["Se", "6c", 0, 0, 0.2303], ["Se", "18h", 0.1661, 0.8339, 0.5636]], "relaxed_in": "r²SCAN+rVV10", "starting_structure": "a calculated one from the Alexandria database"}, "ground_state": {"method": "r²SCAN+rVV10", "program": "dft", "energy_above_hull_meV_per_atom": 0, "magnetic_order": "ferromagnetic"}, "notes_on_the_results": {"notes": ["At Np the calculation gives a quadrupole coupling eQVzz of +19.93 mm/s, from Vzz = +10.2 at 55° to its shortest bond (to Se) and η = 0.19, with Vzz in 10²¹ V/m².", "No quadrupole coupling is given as a value, since the f shell may be partly filled, and this calculation can't be relied on for which of its orbitals are filled.", "No hyperfine field is given, since at Np it usually comes mostly from the 5f electrons' orbital moment, which needs spin–orbit coupling.", "The remaining notes are on the crystal's structure and ground state.", "The ground state's bands, in r²SCAN+rVV10, touch or overlap only slightly, and that functional can close a real gap.", "Spin–orbit coupling takes the ground state's density of states at the Fermi level from 0.04 to 0.20 per eV per atom."]}, "run_times": {"this_property": ["r²SCAN+rVV10 single point with electric field gradients, 2 runs (16 atoms, spin-polarised, 800 eV cutoff): 14 min (196 k-points) and 24 min (432 k-points) on 16 vCPUs (Intel Xeon)."]}}